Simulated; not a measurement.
{"formula": "KNa11", "space_group": "P6/mmm", "property": "Bader charges", "method": {"name": "r²SCAN, with Bader's analysis of an all-electron density by linearised augmented plane waves (LAPW), on the structure that was relaxed by PAW", "program": "The DFT code, after a first analysis in the DFT code", "known_error": "LAPW is used since a first analysis by PAW showed a very flat density between the atoms. There a small change of the density can create, remove or multiply the electrons outside the atoms, and the DFT code warns that even a small error or strain can change an atom's charge by over 1 e. We give no figure for LAPW's own error, and these values are for one functional, one volume and one k-mesh, and for its default basis. A larger basis can still change or remove a faint maximum."}, "notes": ["Sites are numbered by element in the order of the structure's list, and are given only where an element's atoms differ by 0.05 e or more.", "A Bader charge is not an oxidation state: in a salt it's usually smaller, and in an alloy it also counts how the atoms share the space.", "Our own script averages the atoms' charges, and gives any maximum of the density on a bond between two like atoms of a non-metal or metalloid to those atoms.", "Electrons between the atoms, as in an electride, count as an atom's unless the density has a maximum there."], "structure": {"cell": {"a": 12.255, "c": 3.747}, "sites": [["K", "1a", 0, 0, 0], ["Na", "2c", "1/3", "2/3", 0], ["Na", "3f", 0.5, 0, 0], ["Na", "6m", 0.1799, 0.3598, 0.5]], "relaxed_in": "r²SCAN", "starting_structure": "a calculated one from the Alexandria database"}, "values": {"mean_charges_e": {"K": 0.56, "Na": -0.05}, "charges_of_unlike_sites_e": {"Na1": -1.02, "Na2": 0.35, "Na3": 0.07}, "mean_basin_volumes_Å3": {"K": 33.5, "Na": 41.3}}, "ground_state": {"method": "r²SCAN", "program": "dft", "energy_above_hull_meV_per_atom": 16, "magnetic_order": "none"}, "notes_on_the_results": {"notes": ["LAPW finds no maxima of the density that belong to no atom, but a small change of the density could create some.", "A run by PAW on the same build, with a cutoff of 700 eV, has no electrons outside the atoms, and the same charges within 0.02 e."]}, "run_times": {"this_property": ["r²SCAN single point with Bader charges (12 atoms, 208 k-points): 27 s on 4 vCPUs (Intel Xeon).", "r²SCAN all-electron LAPW single point with Bader charges (12 atoms, 208 k-points): 41 s on 4 vCPUs (Intel Xeon).", "r²SCAN single point with Bader charges (12 atoms, 208 k-points, 700 eV cutoff): 28 s on 4 vCPUs (Intel Xeon).", "Together these used 6.4 vCPU-minutes."]}}